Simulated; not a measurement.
{"material": "amorphous SiO₂/largely crystalline HfO₂ with an oxide layer of In", "family": "dipole layers between amorphous silica and largely crystalline hafnia", "design": {"dopant": "In", "codopant": null, "share": 50}, "added_cations_1e14_per_cm2": {"In": 7.26}, "method": "Learned potentials made this structure. NEP89 quenched the two films, and PET-MAD relaxed them, and then, with every mass set to 25 u, melted the middle of the stack at 5000 K, held it at 3200 K for 4.5 ps, cooled it to 1400 K in 9 ps and then to 100 K, and relaxed it. r²SCAN at 500 eV (PAW, Γ point, dipole correction) then relaxed it for up to 12 steps, towards 0.12 eV/Å. Atoms tagged 0 stayed where the potentials put them, and those tagged 2 moved as one body. The undoped stacks' and crystalline oxides' values were calculated beforehand in the DFT code, with the same PAW files. A threshold shift is the vacuum step of a blank, which is the same stack with a layer of HfO₂, less this stack's.", "check_against_measurements": "This method missed its check: for six elements, differences between mean shifts were 0.32 V off, where 0.25 was allowed and predicting no change gives 0.44. That supports a large change's direction, and not its size. The other quantities are unchecked. No measured shift was compared for In.", "limits": "There is no silicon channel, gate metal or fixed charge, and the layer was put at the interface by hand. The potentials have no explicit long-range electrostatics. PET-MAD's energies favour large dipoles more than r²SCAN's do, so it probably exaggerates differences between layers. The slab's free faces can set its gap. The melt's height is fixed by an assumed volume for each oxide, which the added thickness mostly repeats.", "note": "This is one small glass. Its step scatters from glass to glass by 0.6 to 1.2 V, depending on the layer, so only the mean of many is a prediction. A state's shares are as the DFT code divides it among the atoms, and another division would give other shares.", "zero_of_the_shifts": "The blank only adds HfO₂ to HfO₂, which should shift nothing, yet its vacuum step lies 0.26 ± 0.05 V from that of the stack with no layer, for an unknown cause. So the zero of these shifts is unsure by about that much, and those from the blank were mostly more negative than the measured ones. This layer's mean shift is negative from the blank and positive from the stack with no layer, so the calculation doesn't show which way it moves a threshold.", "threshold_shift_of_all_cells_V": {"mean": -0.026, "standard_error": 0.066, "cells": 124, "mean_from_the_stack_with_no_layer": 0.25}, "r2SCAN": {"vacuum_step_hafnia_less_silica_eV": -1.066, "slab_gap_eV": 2.816, "highest_filled_state_shares": {"O": 0.95, "Si": 0.0, "Hf": 0.04, "In": 0.0}, "lowest_empty_state_shares": {"O": 0.55, "Si": 0.03, "Hf": 0.05, "In": 0.36}, "threshold_shift_V": 0.15, "largest_force_left_eV_per_angstrom": 0.104, "dopants": {"In": {"effective_coordination_number": 4.68, "oxygen_bond_angstrom": 2.118, "share_of_its_oxygens_on_Si": 0.43, "share_of_its_oxygens_on_Hf": 0.7}}, "Si_O_Si_bridges": 41, "oxygens_on_one_Si": 14, "O_O_bonds": 0}, "structure_from_the_learned_potentials": {"cell_angstrom": [10.5, 10.5, 30.0], "elements": "O O O O O O O O O O Si O O Si O Si O Si Si Si O O Si O Si Si O O O O O O O O O Si Si Si Si O O O O Si Si Si Si O O O O O O Si O Si Si Si O Si Si O O O Si O O O O O O O O O Hf O O Hf O O O O Hf Hf O Hf Hf O O O O O O O Hf Hf Hf O O O Hf O O O O Hf O O O O O Hf Hf O O O O Hf O O O Hf Hf O O Hf Hf O O O Hf O Hf O O Hf Hf O Hf O Hf O O O In O In O O O O O O O O In In In O In O In O In", "tags": "11111101011001100110110011000111111010000000110010101101010001010100000021221212222211112112111112211221111222121222221121212211222221111121221111111111111111111111", "positions_angstrom": [[4.278, 9.138, 16.174], [9.611, 8.159, 16.074], [9.472, 9.796, 11.16], [1.237, 0.517, 10.469], [10.005, 5.222, 11.291], [4.389, 4.515, 13.103], [4.453, 9.65, 7.158], [10.369, 10.228, 14.634], [8.537, 1.467, 6.71], [1.833, 4.882, 12.398], [3.335, 5.418, 12.206], [7.376, 3.233, 5.397], [0.946, 4.693, 7.398], [9.899, 4.055, 15.137], [5.607, 10.412, 10.807], [6.876, 3.673, 9.32], [5.668, 2.308, 6.922], [6.0, 10.253, 12.357], [1.653, 2.089, 10.709], [7.638, 4.477, 6.438], [7.534, 4.751, 10.358], [6.949, 2.126, 9.874], [7.037, 1.801, 6.182], [3.736, 7.984, 9.217], [4.427, 2.804, 16.132], [10.395, 10.279, 9.929], [4.227, 7.091, 6.81], [0.634, 2.072, 6.99], [2.06, 8.692, 7.292], [9.377, 8.153, 13.286], [3.42, 6.936, 12.851], [3.764, 5.638, 10.622], [6.002, 1.189, 13.031], [0.501, 2.738, 11.681], [8.455, 7.272, 10.935], [10.15, 5.696, 7.422], [8.663, 8.59, 11.871], [1.544, 3.213, 7.728], [5.978, 0.838, 9.569], [6.539, 0.26, 5.805], [0.088, 8.867, 9.124], [5.784, 6.479, 8.787], [7.687, 3.846, 7.936], [4.573, 2.698, 8.047], [4.864, 7.666, 12.749], [4.668, 6.844, 9.94], [0.469, 8.68, 7.542], [9.09, 5.178, 6.297], [5.439, 7.451, 11.248], [5.279, 3.87, 8.962], [7.313, 9.308, 12.387], [10.352, 9.984, 6.766], [3.081, 2.22, 11.414], [9.366, 8.972, 14.682], [9.738, 0.863, 8.897], [0.349, 4.247, 12.221], [5.798, 6.813, 7.18], [8.83, 5.776, 10.368], [4.536, 1.378, 9.003], [9.944, 0.983, 7.296], [3.575, 8.362, 7.628], [5.778, 7.002, 13.952], [6.461, 5.6, 6.351], [3.685, 4.302, 16.156], [6.073, 9.755, 7.021], [8.603, 4.774, 15.847], [9.519, 5.755, 8.915], [6.605, 8.215, 6.869], [3.15, 3.108, 7.387], [6.627, 10.364, 8.437], [1.504, 2.949, 9.315], [10.481, 7.232, 7.025], [4.69, 1.256, 22.786], [2.757, 6.747, 16.907], [1.188, 7.977, 24.176], [1.185, 9.231, 22.592], [3.842, 1.93, 14.93], [6.437, 5.393, 23.075], [4.585, 2.198, 17.617], [1.19, 6.506, 22.788], [6.436, 4.018, 24.546], [8.184, 9.233, 22.593], [9.937, 5.394, 23.076], [4.69, 2.726, 24.177], [10.025, 0.372, 17.553], [0.667, 6.389, 19.815], [1.975, 5.003, 17.154], [7.841, 8.128, 18.218], [8.187, 6.508, 22.785], [9.894, 5.328, 20.949], [1.196, 1.394, 19.663], [1.191, 3.98, 22.596], [6.478, 10.419, 20.96], [6.398, 2.822, 20.163], [3.327, 8.431, 17.7], [1.264, 9.48, 20.351], [1.478, 3.291, 20.644], [2.939, 1.578, 24.603], [2.937, 4.019, 24.554], [7.8, 9.484, 15.143], [8.18, 4.055, 20.303], [9.933, 1.579, 24.603], [2.939, 6.829, 24.603], [6.456, 5.222, 20.909], [2.846, 4.945, 21.017], [6.265, 6.496, 19.003], [8.128, 10.49, 19.155], [6.437, 9.269, 24.551], [8.188, 1.261, 22.777], [4.688, 6.508, 22.784], [2.964, 10.295, 20.976], [9.935, 0.143, 23.076], [4.716, 4.046, 20.433], [6.436, 6.827, 24.602], [9.937, 6.829, 24.602], [4.694, 9.232, 22.591], [4.685, 3.981, 22.594], [2.937, 0.143, 23.076], [6.632, 7.772, 20.579], [9.878, 2.835, 20.706], [1.187, 1.256, 22.792], [2.982, 1.186, 18.584], [4.689, 7.977, 24.175], [9.922, 10.449, 20.941], [2.938, 9.27, 24.544], [8.188, 2.727, 24.172], [8.398, 9.791, 17.205], [0.783, 4.61, 15.689], [8.188, 3.985, 22.59], [6.442, 1.576, 24.6], [8.187, 7.978, 24.177], [9.936, 4.021, 24.547], [6.44, 0.141, 23.075], [2.14, 7.725, 19.963], [1.383, 4.369, 18.996], [8.184, 8.962, 20.503], [9.695, 1.336, 19.388], [7.999, 5.404, 18.774], [1.188, 2.729, 24.18], [2.018, 2.038, 17.005], [2.938, 5.391, 23.08], [9.932, 9.27, 24.548], [10.027, 8.053, 20.144], [9.62, 2.495, 15.563], [8.855, 6.459, 17.13], [3.362, 2.526, 20.116], [0.657, 1.065, 15.925], [8.495, 2.783, 18.566], [4.691, 7.801, 18.936], [7.079, 0.833, 17.005], [4.886, 9.258, 13.1], [4.577, 10.411, 18.805], [4.868, 5.086, 18.799], [6.321, 6.63, 16.624], [1.994, 9.826, 18.352], [5.297, 5.376, 15.235], [7.754, 2.792, 16.6], [4.317, 2.369, 13.0], [5.968, 3.405, 15.695], [6.002, 8.466, 15.49], [0.288, 6.3, 17.894], [6.237, 1.131, 19.017], [9.946, 4.187, 13.552], [4.821, 9.147, 20.527]]}, "structure_after_r2SCAN": {"cell_angstrom": [10.5, 10.5, 30.0], "elements": "O O O O O O O O O O Si O O Si O Si O Si Si Si O O Si O Si Si O O O O O O O O O Si Si Si Si O O O O Si Si Si Si O O O O O O Si O Si Si Si O Si Si O O O Si O O O O O O O O O Hf O O Hf O O O O Hf Hf O Hf Hf O O O O O O O Hf Hf Hf O O O Hf O O O O Hf O O O O O Hf Hf O O O O Hf O O O Hf Hf O O Hf Hf O O O Hf O Hf O O Hf Hf O Hf O Hf O O O In O In O O O O O O O O In In In O In O In O In", "tags": "11111101011001100110110011000111111010000000110010101101010001010100000021221212222211112112111112211221111222121222221121212211222221111121221111111111111111111111", "positions_angstrom": [[4.288, 9.103, 16.165], [9.605, 8.16, 16.052], [9.437, 9.808, 11.144], [1.228, 0.511, 10.471], [10.006, 5.241, 11.278], [4.378, 4.513, 13.071], [4.453, 9.65, 7.158], [10.383, 10.226, 14.629], [8.537, 1.467, 6.71], [1.82, 4.882, 12.384], [3.321, 5.418, 12.188], [7.376, 3.233, 5.397], [0.946, 4.693, 7.398], [9.878, 4.053, 15.11], [5.616, 10.414, 10.806], [6.876, 3.673, 9.32], [5.668, 2.308, 6.922], [5.987, 10.248, 12.361], [1.644, 2.083, 10.707], [7.638, 4.477, 6.438], [7.529, 4.757, 10.354], [6.95, 2.127, 9.87], [7.037, 1.801, 6.182], [3.736, 7.984, 9.217], [4.408, 2.808, 16.122], [10.387, 10.277, 9.932], [4.227, 7.091, 6.81], [0.634, 2.072, 6.99], [2.06, 8.692, 7.292], [9.375, 8.158, 13.266], [3.404, 6.934, 12.832], [3.751, 5.64, 10.602], [5.999, 1.182, 13.042], [0.484, 2.743, 11.661], [8.441, 7.277, 10.919], [10.15, 5.696, 7.422], [8.648, 8.592, 11.862], [1.544, 3.213, 7.728], [5.978, 0.838, 9.569], [6.539, 0.26, 5.805], [0.088, 8.867, 9.124], [5.784, 6.479, 8.787], [7.687, 3.846, 7.936], [4.573, 2.698, 8.047], [4.847, 7.665, 12.743], [4.663, 6.842, 9.938], [0.469, 8.68, 7.542], [9.09, 5.178, 6.297], [5.433, 7.442, 11.244], [5.279, 3.87, 8.962], [7.292, 9.292, 12.386], [10.352, 9.984, 6.766], [3.064, 2.2, 11.426], [9.373, 8.981, 14.662], [9.738, 0.863, 8.897], [0.335, 4.251, 12.205], [5.798, 6.813, 7.18], [8.822, 5.783, 10.364], [4.536, 1.378, 9.003], [9.944, 0.983, 7.296], [3.575, 8.362, 7.628], [5.752, 7.0, 13.949], [6.461, 5.6, 6.351], [3.677, 4.312, 16.153], [6.073, 9.755, 7.021], [8.59, 4.774, 15.821], [9.519, 5.755, 8.915], [6.605, 8.215, 6.869], [3.15, 3.108, 7.387], [6.627, 10.364, 8.437], [1.504, 2.949, 9.315], [10.481, 7.232, 7.025], [4.703, 1.239, 22.779], [2.739, 6.744, 16.91], [1.201, 7.96, 24.169], [1.198, 9.214, 22.586], [3.802, 1.943, 14.918], [6.45, 5.375, 23.069], [4.594, 2.201, 17.602], [1.203, 6.488, 22.781], [6.449, 4.0, 24.539], [8.197, 9.216, 22.586], [9.95, 5.377, 23.069], [4.703, 2.708, 24.171], [10.029, 0.388, 17.536], [0.648, 6.393, 19.78], [1.94, 5.005, 17.128], [7.833, 8.148, 18.204], [8.2, 6.491, 22.779], [9.909, 5.328, 20.936], [1.199, 1.415, 19.647], [1.204, 3.962, 22.589], [6.486, 10.418, 20.948], [6.404, 2.827, 20.149], [3.318, 8.427, 17.695], [1.266, 9.47, 20.345], [1.478, 3.305, 20.63], [2.952, 1.561, 24.596], [2.95, 4.002, 24.547], [7.805, 9.49, 15.119], [8.186, 4.063, 20.282], [9.946, 1.562, 24.596], [2.953, 6.812, 24.597], [6.464, 5.224, 20.901], [2.852, 4.95, 21.007], [6.264, 6.494, 19.006], [8.14, 10.502, 19.138], [6.45, 9.252, 24.544], [8.201, 1.244, 22.77], [4.701, 6.49, 22.777], [2.968, 10.29, 20.959], [9.948, 0.126, 23.07], [4.717, 4.048, 20.432], [6.449, 6.809, 24.596], [9.951, 6.812, 24.595], [4.707, 9.215, 22.584], [4.698, 3.963, 22.588], [2.95, 0.126, 23.069], [6.637, 7.778, 20.569], [9.875, 2.843, 20.686], [1.2, 1.238, 22.786], [2.988, 1.195, 18.58], [4.702, 7.96, 24.169], [9.928, 10.453, 20.927], [2.951, 9.253, 24.538], [8.201, 2.71, 24.165], [8.409, 9.801, 17.189], [0.775, 4.588, 15.651], [8.201, 3.968, 22.583], [6.455, 1.559, 24.594], [8.2, 7.96, 24.17], [9.949, 4.003, 24.54], [6.453, 0.123, 23.068], [2.128, 7.722, 19.917], [1.393, 4.389, 18.978], [8.186, 8.974, 20.495], [9.707, 1.345, 19.377], [8.009, 5.418, 18.766], [1.201, 2.712, 24.173], [2.02, 2.058, 17.006], [2.952, 5.374, 23.074], [9.946, 9.253, 24.541], [10.019, 8.059, 20.122], [9.604, 2.493, 15.529], [8.818, 6.47, 17.096], [3.367, 2.536, 20.105], [0.656, 1.086, 15.919], [8.493, 2.793, 18.542], [4.693, 7.795, 18.912], [7.079, 0.821, 16.985], [4.86, 9.258, 13.079], [4.578, 10.414, 18.794], [4.872, 5.086, 18.795], [6.342, 6.62, 16.619], [1.994, 9.84, 18.342], [5.292, 5.38, 15.252], [7.741, 2.781, 16.577], [4.326, 2.375, 13.0], [5.949, 3.399, 15.664], [6.025, 8.46, 15.485], [0.251, 6.288, 17.862], [6.248, 1.132, 19.003], [9.92, 4.198, 13.525], [4.821, 9.15, 20.515]]}, "run_times": ["melt and quench of 2 cells with the learned potential PET-MAD, 64 runs (164 atoms): 2,241 to 4,167 s each on 4 vCPUs (AMD EPYC, Intel Xeon).", "r²SCAN relaxation, 127 runs (164 atoms): 98 to 1,196 s each on 16 vCPUs (AMD EPYC, Intel Xeon).", "HSE06 single point, 4 runs (164 atoms): 420 to 508 s each on 16 vCPUs (AMD EPYC)."]}